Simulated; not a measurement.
{"formula": "SrS3", "space_group": "P-42_1m", "property": "band gap under pressure", "method": {"name": "r²SCAN, from cells of slightly less and more volume with the shape and atoms relaxed, at 0 K", "program": "dft", "known_error": "In our tests of r²SCAN on nine mostly stiff crystals without moments, the gap's dE/d ln V was on average 1.0 eV from the measured one and its dE/dP 7 meV per GPa, though a soft crystal's error per GPa can be many times that."}, "notes": ["The remaining notes are on the crystal's structure and ground state.", "The gap in r²SCAN is typically 20 to 30% too narrow, by our tests."], "caution": "Some of these results are doubtful; see the notes after them.", "structure": {"cell": {"a": 6.752, "c": 3.961}, "sites": [["Sr", "2a", 0, 0, 0], ["S", "2c", 0, 0.5, 0.1936], ["S", "4e", 0.1846, 0.6846, 0.4734]], "relaxed_in": "r²SCAN", "starting_structure": "a calculated one from the Materials Cloud three-dimensional crystals database, as copied in the data set Massive Atomic Diversity"}, "values": {"gap_slope_with_pressure_meV_per_GPa": -15.4, "gap_slope_with_log_volume_eV": 0.65, "least_direct_gap_slope_with_log_volume_eV": 0.66, "hydrostatic_bulk_modulus_GPa": 42.3}, "ground_state": {"method": "r²SCAN", "program": "dft", "energy_above_hull_meV_per_atom": 40, "band_gap_eV": 1.87, "magnetic_order": "none"}, "notes_on_the_results": {"notes": ["With 2% less and more volume (steps of 0.02 in ln V), and the shape and atoms relaxed, the pressure changes by +0.89 and −0.80 GPa, which is a bulk modulus of 42.3 GPa. Each 1% of volume changes a by 0.29% and c by 0.43%.", "The r²SCAN gap changes by −12 meV when squeezed and by +14 meV when stretched, so dE/d ln V is 0.65 eV and dE/dP is −15.4 meV per GPa.", "The gap stays direct, so the least direct gap has nearly the same slope.", "A slope of under 1 eV in the volume is within the method's error, so even its sign is unsure.", "The remaining notes are on the crystal's structure and ground state.", "Another structure of this formula, one from the Materials Project in space group Aea2, lies 7 meV per atom below the crystal."]}, "run_times": {"this_property": ["r²SCAN relaxation in a fixed cell, 5 runs (8 atoms, 216 k-points): from 10 s (1 step) to 19 s (4 steps) on 4 vCPUs (AMD EPYC), summing to 69 s.", "r²SCAN single point with band energies, 3 runs (8 atoms, 48 k-points, bands at 37 k-points): 7 s each on 4 vCPUs (AMD EPYC), summing to 21 s.", "Together these used 6.0 vCPU-minutes."]}}